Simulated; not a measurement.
{"formula": "AgZn2InS4", "space_group": "I-42m", "property": "electronic permittivity and Born charges", "method": {"name": "HSE06 perturbation theory, with the ions held, on the structure from r²SCAN", "program": "dft", "known_error": "In our tests of HSE06 on 19 crystals without moments, the electronic permittivity was typically 2% from the measured one, and at worst 35% too low."}, "notes": ["Those differ slightly, which adds to the error of any difference between the runs, and can by itself fail a check.", "The indices and the reflectance, at normal incidence, hold well below the gap and above the vibrations, and the polarisability is by Clausius and Mossotti's relation. A single permittivity is a mean over directions, and the single index and the reflectance follow from the mean electronic permittivity. The principal indices are listed lowest first, and the birefringence is their spread.", "Tensors have x along a and y in the plane of a and b, and a Born tensor is that of the atom at its site's listed position, with a row for each direction of the field.", "The structure's stability wasn't tested in HSE06.", "The remaining notes are on the crystal's structure and ground state.", "r²SCAN puts Cu's and Ag's filled d levels too high, so such a compound's gap is typically 0.6 to 1.1 eV too narrow, and can close."], "values": {"electronic_permittivity": 5.53, "refractive_index": 2.35, "principal_refractive_indices": [2.344, 2.344, 2.369], "birefringence": 0.025, "reflectance_below_the_gap": 0.163, "electronic_polarisability_Å3_per_formula_unit": 25.2, "electronic_permittivity_tensor": [[5.5, 0, 0], [0, 5.5, 0], [0, 0, 5.61]], "born_charges_e": [{"site": "Ag", "mean": 1.0, "tensor": [[1.0, 0, 0], [0, 1.0, 0], [0, 0, 0.99]]}, {"site": "Zn", "mean": 2.1, "tensor": [[2.16, 0.16, 0], [-0.16, 2.16, 0], [0, 0, 1.99]]}, {"site": "In", "mean": 2.88, "tensor": [[2.73, 0, 0], [0, 2.73, 0], [0, 0, 3.17]]}, {"site": "S", "mean": -2.02, "tensor": [[-2.01, 0.15, 0.3], [0.15, -2.01, 0.3], [0.21, 0.21, -2.04]]}]}, "structure": {"cell": {"a": 5.588, "c": 11.236}, "sites": [["Ag", "2a", 0, 0, 0], ["Zn", "4d", 0, 0.5, 0.25], ["In", "2b", 0, 0, 0.5], ["S", "8i", 0.2455, 0.2455, 0.3637]], "relaxed_in": "r²SCAN", "starting_structure": "a calculated one, made by putting other elements into a structure from the Materials Project or the Crystallography Open Database and relaxing it with the learned potential PET-OMat"}, "ground_state": {"method": "r²SCAN", "program": "dft", "energy_above_hull_meV_per_atom": 18, "magnetic_order": "none"}, "run_times": {"this_property": ["HSE06 single point (8 atoms, 32 k-points): 10 s on 16 vCPUs (AMD EPYC).", "HSE06 DFPT permittivity and Born charges with their ground state (8 atoms, 32 k-points): 5.3 min on 16 vCPUs (AMD EPYC).", "HSE06 DFPT permittivity and Born charges with their ground state (8 atoms, 5×5×5 k-mesh, 6×6×6 k-mesh for the field's response in a reduced basis, 3×3×3 k-mesh for the exact exchange in that response): 9.3 min on 32 vCPUs (AMD EPYC).", "r²SCAN DFPT permittivity and Born charges with their ground state (8 atoms, 32 k-points): 3.1 min on 4 vCPUs (Intel Xeon).", "r²SCAN DFPT permittivity and Born charges with their ground state (8 atoms, 5×5×5 k-mesh, 7×7×7 k-mesh for the density and further k-points of its own for the field's response): 27 s on 16 vCPUs (AMD EPYC).", "Together these used 6.7 vCPU-hours."]}}